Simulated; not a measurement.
{"formula": "RuAl6", "space_group": "Cmcm", "property": "surface energy and work function", "of": {"face": "(0 0 1)", "terminations": ["half a plane of Al, with 2 Al at 0.88 Å beneath it as cut", "half a plane of Al, with RuAl2 at 1.35 Å beneath it as cut"]}, "method": {"name": "r²SCAN on a slab", "program": "dft", "known_error": "In our r²SCAN tests, work functions were 0.2 eV too low on average and up to 0.7 (37 faces of 16 crystals), and five elements' mean surface energies within 21% of measurement; compounds' are untested."}, "notes": ["The surface stress is rough: in our test on one face of a metal, it went from 0.8 to 1.9 N/m with the mesh and the thickness.", "The cut leaves half of one plane on each side, and a face that ends in a whole plane can have very different values.", "The cut breaks 37.1 Al–Al (2.56 to 2.96 Å) and 10.3 Ru–Al (2.50 to 2.62 Å) bonds per nm², for the two new faces together.", "The slab's two sides differ, so its energy and stress are their means, and any pair of numbers is in the order of the terminations.", "The slab is bare and stoichiometric. A learned potential (PET-OMat) chose its cut and starting positions, from which r²SCAN relaxed it, with its middle held. A reconstruction may have been missed, and no other thickness was tried."], "structure": {"cell": {"a": 7.465, "b": 6.505, "c": 8.945}, "sites": [["Ru", "4c", 0, 0.0349, 0.25], ["Al", "8e", 0.1806, 0, 0], ["Al", "8f", 0, 0.3577, 0.0988], ["Al", "8g", 0.1805, 0.7007, 0.25]], "relaxed_in": "r²SCAN", "starting_structure": "a calculated one from the Materials Project", "slab": {"atoms": 56, "thickness_A": 17.9, "surface_cell": {"a": 6.5, "b": 7.46, "gamma": 90.0}}}, "values": {"mean_surface_energy_J_per_m2": 1.36, "work_function_eV": [4.34, 4.43], "mean_tensile_surface_stress_averaged_over_directions_N_per_m": 1.4, "outer_atoms_move_out_from_slab_middle_A": [{"Al": -0.72}, {"Al": -0.19}]}, "ground_state": {"method": "r²SCAN", "program": "dft", "energy_above_hull_meV_per_atom": 0, "magnetic_order": "none"}, "notes_on_the_results": {"notes": ["Another cut of this face gives 1.31 J/m², as the mean of its two sides.", "Another cut of this face gives 1.38 J/m²."]}, "run_times": {"this_property": ["The learned potential PET-OMat, screening and relaxations of candidate slabs, 3 runs (at most 112 atoms): from 60 s (1 face) to 4.3 min (13 faces) on 16 vCPUs (Intel Xeon), summing to 6.5 min.", "r²SCAN relaxation in a fixed cell, 6 runs (cell with vacuum): from 1.8 min (28 atoms, 64 k-points, 3 steps) to 10 min (56 atoms, 30 k-points, 5 steps) on 16 vCPUs, summing to 32 min.", "r²SCAN single point, 11 runs: from 15 s (14 atoms, 968 k-points) to 1.9 min (56 atoms, 72 k-points, cell with vacuum) on 16 vCPUs, summing to 9.1 min.", "Together these used 13 vCPU-hours.", "These runs were for 6 cuts of its faces together."]}}